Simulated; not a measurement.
{"formula": "Zr2Co", "space_group": "I4/mcm", "property": "relaxed structure and ground state", "method": {"name": "revPBE", "program": "dft", "in_general": "The crystal is relaxed with density functional theory in a plane-wave PAW code, using revPBE, a GGA functional, with spin. DFT starts from a learned potential's guess (PET-MAD or PET-OMat) where that lies near the starting structure, and from the starting structure too where the guess goes far. A few collinear magnetic orders are tried wherever a moment survives, and the relaxation keeps the starting symmetry unless such an order lowers it. All this is at 0 K, for perfectly ordered crystals, without zero-point energy, spin–orbit coupling, a Hubbard U or long-range dispersion forces."}, "values": {"volume_Å3_per_atom": 18.78, "density_g_per_cm3": 7.11, "formation_energy_eV_per_atom": -0.255, "band_gap_eV": 0.0, "magnetic_order": "none"}, "structure": {"cell": {"a": 6.361, "c": 5.57}, "sites": [["Zr", "8h", 0.1732, 0.6732, 0], ["Co", "4a", 0, 0, 0.25]], "relaxed_in": "revPBE", "starting_structure": "a measured one from the Crystallography Open Database", "before_relaxation": {"space_group": "I4/mcm", "cell": {"a": 6.364, "c": 5.518}, "sites": [["Zr", "8h", 0.1704, 0.6704, 0], ["Co", "4a", 0, 0, 0.25]]}}, "measured": ["Measured at an unlisted temperature: a = 6.364 Å and c = 5.518 Å (Havinga et al., Journal of the Less-Common Metals 27, 169, 1972; COD 1524514). The relaxed volume is 0.8% larger. In the measured cell, the relaxed fractional coordinates put every atom within 0.03 Å of its measured place."], "notes_on_the_results": {"notes": ["Relaxed Zr₂Co: space group I4/mcm, 6 atoms in the primitive cell, 18.78 Å³ per atom, 7.11 g/cm³", "Neighbours: Zr has 4 Co at 2.73 Å and 11 Zr at 3.11 to 3.55 Å. Co has 8 Zr at 2.73 Å and 2 Co at 2.79 Å.", "Formation energy: −0.255 eV per atom, from hcp Zr (space group P6_3/mmc) and ferromagnetic hcp Co (space group P6_3/mmc).", "Magnetism: no moments. No lower state came from starting with parallel or opposed spins.", "Band gap (revPBE): none, so it is a metal. The density of states at the Fermi level, averaged over about 0.1 eV, is 1.33 per eV per atom."]}, "run_times": {"this_calculation": ["revPBE single point, 12 runs: from 4 s (6 atoms, 7×7×7 k-mesh, light settings) to 12 s (12 atoms, 144 k-points, spin-polarised, light settings) on 4 vCPUs, summing to 84 s.", "revPBE single point (12 atoms, 180 k-points, spin-polarised, light settings): 10 s on 16 vCPUs (AMD EPYC).", "revPBE relaxation (6 atoms, 7×7×7 k-mesh, 5 steps): 6 s on 4 vCPUs (AMD EPYC).", "revPBE single point with band energies (6 atoms, 360 k-points, bands at 197 k-points): 13 s on 4 vCPUs (AMD EPYC).", "Together these used 9.5 vCPU-minutes."]}}